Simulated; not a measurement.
{"formula": "NaYbP2S6", "space_group": "P-1", "property": "relaxed structure and formation energy", "method": {"name": "r²SCAN", "program": "dft", "known_error": "On compounds other than oxides and halides in our tests, it missed measured formation enthalpies by 0.06 eV per atom and volumes by 1.6% on average."}, "notes": ["The values with spin–orbit coupling rest on a further run, with no atom moved and the spins started along c. All the others leave it out.", "The hull is built from a list of measured and predicted phases of these elements, in the same method. Most of those were relaxed by a learned potential and then loosely by DFT, which in a few left the potential's cell as it was.", "The states at the Fermi level are averaged over about 0.1 eV.", "A label such as P1 counts that element's sites, in the structure's order.", "The formation energy is relative to bcc Na, fcc Yb, black P (measured enthalpies usually start from red P or else from white P, which lies higher) and orthorhombic S₈.", "r²SCAN binds trivalent Yb too weakly, by about 0.6 eV for each Yb atom beyond its usual error, and divalent YbCl₂ by 0.4, in our tests against measurement. It also puts Yb's filled 4f levels too high, which narrows the gap of a compound of divalent Yb or closes it.", "r²SCAN can give a metal moments that are too large, or that the real one lacks, and can choose the wrong order."], "caution": "Some of these results are doubtful; see the notes after them.", "structure": {"cell": {"a": 6.935, "b": 7.127, "c": 9.165, "alpha": 86.99, "beta": 87.95, "gamma": 88.47}, "sites": [["Na", "2i", 0.0333, 0.1053, 0.2174], ["Yb", "2i", 0.4785, 0.6182, 0.2474], ["P", "2i", 0.1501, 0.5366, 0.5281], ["P", "2i", 0.4343, 0.8907, 0.9355], ["S", "2i", 0.1497, 0.533, 0.7482], ["S", "2i", 0.2062, 0.7958, 0.0605], ["S", "2i", 0.2012, 0.7886, 0.427], ["S", "2i", 0.33, 0.3355, 0.4476], ["S", "2i", 0.3572, 0.3161, 0.0636], ["S", "2i", 0.3686, 0.0192, 0.7426]], "relaxed_in": "r²SCAN", "before_relaxation": {"source": "a measured one from the Crystallography Open Database", "space_group": "P-1", "cell": {"a": 6.824, "b": 7.037, "c": 9.107, "alpha": 87.17, "beta": 87.62, "gamma": 88.3}, "sites": [["Na", "2i", 0.0317, 0.1023, 0.2323], ["Yb", "2i", 0.4727, 0.6186, 0.2441], ["P", "2i", 0.15, 0.536, 0.5269], ["P", "2i", 0.4341, 0.8913, 0.9355], ["S", "2i", 0.153, 0.5268, 0.7489], ["S", "2i", 0.2023, 0.7959, 0.059], ["S", "2i", 0.2029, 0.7916, 0.4293], ["S", "2i", 0.3329, 0.3335, 0.4425], ["S", "2i", 0.3536, 0.3193, 0.0595], ["S", "2i", 0.3762, 0.0191, 0.7402]]}}, "values": {"formation_energy_eV_per_atom": -0.979, "energy_above_hull_meV_per_atom": 0, "cohesive_energy_eV_per_atom": 3.74, "band_gap_eV": 0.0, "states_at_fermi_level_per_eV_per_atom": 0.53, "unenhanced_sommerfeld_coefficient_mJ_per_K2_per_mol_of_atoms": 1.24, "density_g_per_cm3": 3.31, "volume_Å3_per_atom": 22.6, "magnetic_order": "ferromagnetic", "kind_of_order_is_decided_in_this_method": false, "net_moment_μB_per_formula_unit": 1.0, "formation_energy_with_spin_orbit_eV_per_atom": -0.988, "band_gap_with_spin_orbit_eV": 0.0, "states_at_fermi_level_with_spin_orbit_per_eV_per_atom": 0.54, "dimensions_of_bonding": 3, "is_polar": false, "nearest_neighbours_Å": {"P–S": 2.01, "Yb–S": 2.77, "Na–S": 2.87}, "neighbours": {"Na": "7 S at 2.87 to 3.50 Å [1 more S at 3.70 Å]", "Yb": "8 S at 2.77 to 3.17 Å", "P1 and P2": "3 S at 2.01 to 2.04 Å and 1 P at 2.24 Å", "S1, S3 and S6": "1 P at 2.01 to 2.02 Å, 1 Yb at 2.77 to 2.83 Å and 1 Na at 2.87 to 3.12 Å", "S2": "1 P at 2.03 Å, 1 Yb at 2.83 Å and 2 Na at 2.91 and 3.13 Å", "S4": "1 P at 2.03 Å, 2 Yb at 2.84 and 3.17 Å and 1 Na at 3.50 Å", "S5": "1 P at 2.04 Å, 2 Yb at 2.96 and 3.05 Å and 1 Na at 3.00 Å"}, "shortest_distances_of_other_pairs_Å": {"Yb–P": 3.39, "Na–P": 3.58}, "lowest_mixture_of_other_formulas": [{"formula": "YbPS4", "space_group": "I4_1/acd", "share_of_atoms": 0.375, "formation_energy_eV_per_atom": -1.055, "structure_is_from": "the Materials Project"}, {"formula": "Na4P2S6", "space_group": "C2/m", "share_of_atoms": 0.3, "formation_energy_eV_per_atom": -1.012, "structure_is_from": "the Materials Project"}, {"formula": "YbPS3", "space_group": "P2_1/c", "share_of_atoms": 0.188, "formation_energy_eV_per_atom": -1.216, "structure_is_by_analogy": true}, {"formula": "P4S7", "space_group": "P2_1/c", "share_of_atoms": 0.138, "formation_energy_eV_per_atom": -0.229, "structure_is_from": "the Materials Project"}], "energy_above_that_mixture_meV_per_atom": -21}, "measured": ["Measured at an unlisted temperature: a = 6.824 Å, b = 7.037 Å, c = 9.107 Å, α = 87.17°, β = 87.62° and γ = 88.30° (Goh et al., Journal of Solid State Chemistry 160, 195, 2001; COD 1526108). The relaxed volume is 3.6% larger. In the measured cell, the relaxed fractional coordinates put every atom within 0.14 Å of its measured place."], "notes_on_the_results": {"notes": ["DFT reaches this structure both by itself and after a learned potential has taken the relaxation's first steps. No distortion of lower symmetry was looked for, except any that an order of spins or orbitals brings, so the crystal may be unstable against one.", "Through its 7 S, Na shares edges with 1 Na, 2 Yb and 1 P, and corners with 5 Yb and 5 P. Through its 8 S, Yb shares edges with 2 Na, 2 Yb and 3 P, and corners with 5 Na and 2 P. Through its 3 S, P1 shares edges with 2 Yb, and corners with 3 Na. Through its 3 S, P2 shares edges with 1 Na and 1 Yb, and corners with 2 Na and 2 Yb.", "Learned potentials relaxed some other structures of this formula and put them higher, and DFT didn't calculate them, so one may still be lower.", "The relaxed crystal is itself among the listed phases, and the Materials Project or the COD lists a sample in its space group.", "The magnetic order is undecided, since the lowest states are too close to rank with confidence.", "With an open 4f shell on Yb, the crystal may really have a gap: in our tests r²SCAN left none in NaYbS₂, to which HSE06 gave 2.2 eV."]}, "run_times": {"relaxation_and_ground_state": ["r²SCAN single point, 23 runs: from 11 s (20 atoms, 72 k-points, light settings) to 14 min (40 atoms, 36 k-points, spin-polarised, light settings) on 16 vCPUs, summing to 2.5 h.", "r²SCAN single point, 3 runs (spin-polarised): from 6.7 min (20 atoms, 200 k-points) to 27 min (40 atoms, 108 k-points) on 32 vCPUs, summing to 44 min.", "r²SCAN relaxation, 3 runs (20 atoms, spin-polarised): from 2.5 min (36 k-points, 5 steps) to 31 min (90 k-points, 9 steps) on 16 vCPUs, summing to 48 min.", "r²SCAN single point, with its SCF unconverged, 2 runs (spin-polarised): 4.0 min (20 atoms, 200 k-points) and 24 min (40 atoms, 108 k-points) on 16 vCPUs.", "r²SCAN single point with band energies, with its SCF unconverged, 3 runs (20 atoms, 216 k-points, spin-polarised): from 7.3 min (bands at 274 k-points) to 10 min (bands at 30 k-points) on 16 vCPUs (Intel Xeon), summing to 25 min.", "r²SCAN single point with band energies, 3 runs (20 atoms, 216 k-points, spin-polarised): from 4.5 min (bands at 274 k-points) to 7.5 min (bands at 59 k-points) on 32 vCPUs, summing to 17 min.", "r²SCAN single point with density of states (20 atoms, 48 k-points, 384-point k-mesh for the density of states, spin-polarised): 6.6 min on 16 vCPUs (Intel Xeon).", "r²SCAN+SOC single point with density of states (20 atoms, 48 k-points, 384-point k-mesh for the density of states): 64 min on 16 vCPUs (Intel Xeon).", "Together these used 118 vCPU-hours."]}}